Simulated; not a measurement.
{"formula": "HoNiSb", "space_group": "F-43m", "property": "the band gap in LAK, TASK, mTASK or HLE17, semilocal stand-ins for a hybrid", "method": {"name": "a meta-GGA made for gaps, starting from the crystal as relaxed in r²SCAN", "program": "VASP 6.6.1", "settings": {"functional": "mTASK"}, "run_in": "mTASK", "in_general": "Each meta-GGA is self-consistent on the ground state's structure and magnetic order, without spin–orbit coupling. In our tests against measured gaps, mean errors for s–p semiconductors and wide-gap insulators were: TASK +0.1 and −0.5 eV, mTASK +0.4 and +0.5, LAK −0.2 and −2.4, HLE17 −0.3 and −1.7, and r²SCAN −0.6 and −2.5. All were low for oxides with empty d shells, and TASK averaged −0.7 in oxides and fluorides. VASP gives the levels, and our own scripts find the band edges. Any check in GPAW calls Libxc through a wrapper of our own for LAK and HLE17, and makes some of its PAW files afresh.", "caveats": ["Our PAW files hold the 4f electrons of Ho in the core, as those of a trivalent ion, so its 4f moments and levels are left out unless a method treats that shell by name."]}, "values": {"band_gap_in_mTASK_in_eV": 0.59, "excess_of_the_least_direct_gap_over_the_band_gap_in_mTASK_in_eV": 0.9}, "structure": {"cell": {"a": 6.286}, "sites": [["Ho", "4a", 0, 0, 0], ["Ni", "4c", 0.25, 0.25, 0.25], ["Sb", "4b", 0.5, 0.5, 0.5]], "relaxed_in": "r²SCAN", "starting_structure": "a measured one from the Crystallography Open Database"}, "notes_on_the_results": {"notes": ["Band gap in mTASK, by VASP, on the structure that r²SCAN gave: 0.59 eV, indirect, from Γ to X. The least direct gap is 1.49 eV, at a point near k = (0.12, 0.05, 0). Here k is in the reciprocal axes of the conventional cell.", "Band gap in r²SCAN itself, by our DFT code in the ground state: 0.40 eV, indirect, from Γ to X."]}, "run_times": {"this_calculation": ["VASP, mTASK ground state and band-edge search (3 atoms, 7×7×7 k-mesh): 3.5 min on 16 vCPUs (AMD EPYC)."]}}